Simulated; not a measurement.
{"step": "C2H5* + O* → CH3CH* + OH*", "face": "Cu(111)", "about": "Part of a network of reactions for the thermal atomic layer deposition of Cu on itself. The slab was cut from the crystal at rev-vdW-DF2's lattice (a = 3.608 Å), and is 6.2 Å thick, with its lowest 50% of atoms held. In rev-vdW-DF2's tests of this slab with Cl, CO and an adatom, a finer k-mesh than the energies' moved an energy of adsorption by up to 0.02 eV (1.4%), a wider cell (where the site was the same) by 0.03 eV (2.2%), and more held layers by 0.04 eV (3.0%), where the percentages are of those energies' mean size.", "method": "Plane-wave PAW DFT in our DFT code. rev-vdW-DF2 made the structures and vibrations, from starts that learned potentials proposed, and r²SCAN+rVV10, optB88-vdW and RPBE are single points on those structures. optB88-vdW is close kin to rev-vdW-DF2, so their agreement shows little, and RPBE has no dispersion, so it binds large fragments too weakly. A star marks what is adsorbed. Each fragment is alone in its cell on a clean face, where a film that grows is crowded and rough. Energies are electronic, with no zero-point energy unless they say so. The slab is Cu64, with its lowest 32 atoms held, in a cell of 0.90 nm² by 22.5 Å, with a dipole correction. Its k-mesh is 2×2 shifted for structures and 4×4 shifted for energies, which are extrapolated from a Gaussian smearing of 0.2 eV. Each energy had a search for lower electronic states. rev-vdW-DF2's also tested for a magnet, and the other methods have spin only where it found one. Wavenumbers are with the slab held still, so by the reduced mass the stretch of a bond to one of its atoms is too low, by up to about half where that atom is much the lighter. Reactants and products are each at their lowest found, and apart, from runs that aren't among those timed here. Atoms count as bonded within 1.22 times the sum of their covalent radii plus 0.1 Å, and hollows of different stacking aren't told apart.", "search": "The learned potential PET-MAD began 18 scans and 40 guesses with the bonds half made, and refined the lowest, which it also tried at 24 other places. Another learned potential climbed from 32 copies of the lowest tops. DFT tried 3 of the lowest paths, and a lower one may exist. Moves between sites and conformers are taken to be faster than the step. One calculator jumped between all these structures, which is the likely cause of any warning on its trajectory's energy.", "known_errors": ["Against 15 barriers of small molecules on Ru, Rh, Ir and NiAl, derived from measurements (three are those of functionals that match molecular beams, one of them RPBE), the mean absolute error was 0.41 eV (46% of the mean size) in rev-vdW-DF2, 0.50 (55%) in r²SCAN+rVV10, 0.35 (39%) in optB88-vdW and 0.16 (18%) in RPBE. On average rev-vdW-DF2 put the 7 from the gas 0.56 eV (77%) too low, the 5 splittings on the surface 0.29 eV (31%) too low and the 3 recombinations 0.28 eV (22%) too high. In rev-vdW-DF2, 29 differences between them of over 0.2 eV (0.87 on average) were 58% off, and 86% had the right sign. So rev-vdW-DF2 missed our pass mark (0.2 eV and 25%, with differences under 50% off and 85% right in sign). RPBE met it. Trends between faces are barely tested. No measured case had a halogen, a precursor or a large ligand, or was on Mo or a silicide.", "A random 162 steps were searched again on PET-MAD alone, about three times as hard and from another seed. In rev-vdW-DF2 its top was over 0.1 eV lower (about 14% of a typical barrier) in 24, and that much higher in 11. Only 10 of the lower ones were converged saddles that lead to the products, and those were at most 0.5 eV lower.", "As a test of the program alone, VASP made r²SCAN+rVV10 single points on the same structures for 1099 steps of smaller fragments without spin. Its barriers differed from our DFT code's by a mean 0.004 eV (0.6% of their mean size), and by at most 0.03."], "outcome": "The top is a saddle that was converged on DFT's forces, with a negative curvature along its mode. DFT relaxations from its two sides gave the structures before and after it. Those could stop at 0.05 eV/Å, so either may be a shelf and no true minimum.", "top_above_the_reactants_eV": {"rev-vdW-DF2": 1.08, "r²SCAN+rVV10": 1.14, "optB88-vdW": 1.16, "RPBE": 1.14, "range": "0.08 eV, 7% of their mean size (0.08 eV without RPBE)"}, "reaction_energy_eV": {"rev-vdW-DF2": 0.07, "r²SCAN+rVV10": 0.03, "optB88-vdW": 0.13, "RPBE": 0.16, "range": "0.13 eV, of values near zero (0.10 eV without RPBE)", "signs": "too near zero to tell"}, "rates": {"about": "By transition-state theory, at kT/h over the highest in free energy of the top and the two sides, with no tunnelling, diffusion or count of equivalent paths. Where two fragments meet, a constant is per site, and is to be multiplied by both coverages. The adsorbate's atoms vibrate harmonically on a rigid slab, with imaginary modes and those under 50 cm⁻¹ raised to that, which understates the entropy of what is loosely bound.", "°C": [200, 300, 400], "forward": {"rev-vdW-DF2_zero_point_change_to_the_top_eV": -0.16, "rev-vdW-DF2_prefactor_over_the_top_at_300_°C_per_s": "4.2e+12", "log10_rate_constant_per_s": {"rev-vdW-DF2": [2.8, 4.6, 5.8], "r²SCAN+rVV10": [2.1, 4.0, 5.3], "optB88-vdW": [1.9, 3.8, 5.2], "RPBE": [2.2, 4.0, 5.4], "range": [0.9, 0.8, 0.6], "range_without_RPBE": [0.9, 0.8, 0.6]}}, "backward": {"rev-vdW-DF2_zero_point_change_to_the_top_eV": -0.11, "rev-vdW-DF2_prefactor_over_the_top_at_300_°C_per_s": "5.1e+12", "log10_rate_constant_per_s": {"rev-vdW-DF2": [3.2, 4.9, 6.0], "r²SCAN+rVV10": [2.1, 3.9, 5.2], "optB88-vdW": [3.0, 4.7, 5.9], "RPBE": [3.5, 5.1, 6.2], "range": [1.4, 1.2, 1.0], "range_without_RPBE": [1.1, 1.0, 0.8]}}}, "in_rev-vdW-DF2": {"apart": {"C2H5*": "C to 2 Cu", "O*": "O to 3 Cu", "CH3CH*": "C to 3 Cu", "OH*": "O to 3 Cu"}, "along_the_path": {"before": {"eV_against_the_top_on_the_structures_mesh": -1.11, "parting_C1–H2_Å": 1.11, "forming_H2–O8_Å": 3.24, "bonded": "C to 2 Cu; O to 3 Cu"}, "top": {"eV_against_the_top_on_the_structures_mesh": 0.0, "parting_C1–H2_Å": 1.43, "forming_H2–O8_Å": 1.25, "bonded": "C to 3 Cu; O to 2 Cu"}, "after": {"eV_against_the_top_on_the_structures_mesh": -0.88, "parting_C1–H2_Å": 4.15, "forming_H2–O8_Å": 0.97, "bonded": "C to 3 Cu; O to 3 Cu"}}, "at_the_top": {"bonds_to_the_slab_Å": {"C1–Cu(s)": [2.09, 2.18, 2.26], "O8–Cu(s)": [1.92, 1.93]}, "own_bonds_Å": {"C1–H3": 1.13, "C1–C4": 1.53, "C4–H5": 1.1, "C4–H6": 1.11, "C4–H7": 1.1, "H2–O8": 1.25}, "bader_charge_e": -1.09, "bader_charges_e": {"C1": -0.51, "H2": 0.38, "H3": -0.01, "C4": 0.03, "H5": 0.01, "H6": 0.01, "H7": -0.0, "O8": -1.0}, "work_function_eV": {"clean": 5.02, "with_it": 4.83}, "d_band_centre_of_the_bonded_atoms_when_clean_eV": -2.44, "largest_move_of_a_slab_atom_Å": 0.14, "wavenumbers_cm-1": "1575i 76 116 149 158 233 317 343 396 487 680 928 957 980 1206 1232 1313 1347 1416 1425 2673 2898 2956 2984", "structure_Å": "C1 0.00 0.00 1.63; H2 -1.43 0.00 1.68; H3 -0.01 -1.09 1.91; C4 0.64 0.75 2.80; H5 1.66 0.41 3.04; H6 0.03 0.59 3.71; H7 0.68 1.84 2.63; O8 -2.61 -0.26 1.36; Cu(s) 0.21 -1.57 0.02; Cu(s) -1.07 0.77 0.01; Cu(s) 1.41 0.63 0.10; Cu(s) -2.44 -1.64 0.04; Cu(s) -3.72 0.71 0.12"}}, "run_times": ["a search for a fragment's poses with the learned potential PET-MAD (71 atoms): 153 s on 16 vCPUs (AMD EPYC).", "a search for a step's saddles with the learned potential PET-MAD (72 atoms): 400 s on 16 vCPUs (AMD EPYC).", "rev-vdW-DF2 search for a saddle and its ends in our DFT code, with the learned potential PET-MAD choosing the steps (72 atoms): 924 s on 16 vCPUs (Intel Xeon).", "rev-vdW-DF2 relaxation of a slab in our DFT code (64 atoms): 33 s on 16 vCPUs (AMD EPYC).", "rev-vdW-DF2 single point on a slab in our DFT code, with a search for lower electronic states, 3 runs (64 to 72 atoms): 61 to 571 s each on 16 vCPUs (AMD EPYC, Intel Xeon).", "r²SCAN+rVV10 single point on a slab in our DFT code, with a search for lower electronic states, 2 runs (64 to 72 atoms): 156 to 256 s each on 16 vCPUs (AMD EPYC).", "optB88-vdW single point on a slab in our DFT code, with a search for lower electronic states, 2 runs (64 to 72 atoms): 51 to 92 s each on 16 vCPUs (AMD EPYC, Intel Xeon).", "RPBE single point on a slab in our DFT code, with a search for lower electronic states, 2 runs (64 to 72 atoms): 42 s each on 16 vCPUs (AMD EPYC).", "searches for saddles and their ends with a learned potential, and not DFT (72 atoms): 23 s on one shared H100.", "rev-vdW-DF2 force constants of an adsorbate by finite differences in our DFT code, 2 runs (72 atoms): 468 to 918 s each on 16 vCPUs (Intel Xeon)."]}